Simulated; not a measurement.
{"formula": "TlTi2F7", "space_group": "Cmmm", "property": "a calculation that gave no result", "of": {"calculation": "magnetocrystalline anisotropy", "settings": {"functional": "r2SCAN", "self-consistent": false}}, "method": {"name": "magnetocrystalline anisotropy, for the crystal as relaxed in r²SCAN+U (U = 1.4 eV on Ti)", "program": "dft"}, "notes": ["The remaining notes are on the crystal's structure and ground state.", "In our tests on five chlorides and bromides, the gap in r²SCAN with a U was up to 1.5 eV too narrow. We have tested no fluoride, whose gap may be several eV too narrow.", "r²SCAN+U can choose the wrong magnetic order, or give one to a crystal that really has none.", "A U can give moments to a compound with one d electron that really has none, as it does the metal SrVO₃, and VO₂, whose ions really pair."], "structure": {"cell": {"a": 6.331, "b": 10.829, "c": 4.022}, "sites": [["Tl", "2a", 0, 0, 0], ["Ti", "4j", 0, 0.3115, 0.5], ["F", "2c", 0.5, 0, 0.5], ["F", "4i", 0, 0.3052, 0], ["F", "8q", 0.1931, 0.1491, 0.5]], "relaxed_in": "r²SCAN+U (U = 1.4 eV on Ti)", "starting_structure": "a calculated one from the Alexandria database"}, "ground_state": {"method": "r²SCAN+U", "program": "dft", "energy_above_hull_meV_per_atom": 0, "magnetic_order": "antiferromagnetic"}, "notes_on_the_results": {"notes": ["The anisotropy is not settled, since the spins' response to spin–orbit coupling could not be solved in second variation. Self-consistent runs, which don't need that response, weren't made."]}, "run_times": {"this_calculation": ["r²SCAN single point with force-theorem magnetic anisotropy, stopped by an error (20 atoms, 45 k-points, spin-polarised): 22 s on 16 vCPUs (Intel Xeon).", "r²SCAN single point (20 atoms, 45 k-points, spin-polarised): 25 s on 4 vCPUs (Intel Xeon).", "r²SCAN single point (20 atoms, 84 k-points, spin-polarised): 27 s on 16 vCPUs (Intel Xeon).", "pymatgen, Ewald sums of magnetic dipoles: 2 s on 4 vCPUs (AMD EPYC).", "Together these used 15 vCPU-minutes."]}}